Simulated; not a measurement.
{"formula": "SrTiO3", "space_group": "Imma", "property": "point defect", "of": {"defect": "Nd on Sr's site"}, "method": {"name": "HSE06 supercell at one k-point, with the atoms held where r²SCAN left them after a search in PBEsol, and corrected for its size, with the 4f electrons of Nd held in the core, as many as Nd³⁺ has", "program": "VASP 6.6.1, with our DFT code for the band gap and the permittivities, and pydefect 0.10.1 for the correction", "known_error": "This sort of defect wasn't checked systematically, but donors' levels deeper than 0.1 eV were 0.3 eV from measured ones on average, and anion vacancies' 0.5 eV; any level at which the 4f shell of Nd gains or loses an electron is missing, and so is any charge that needs one."}, "notes": ["Charges from +1 to −1 were calculated, in a supercell of 60 atoms whose images lie 9.6 Å apart. There, at one mean-value k-point, away from Γ, VASP relaxed ten defect structures with PBEsol, and then, with r²SCAN, the best at each charge that the defect held. A relaxation stops, often at its first step in the second functional, once it is predicted to gain under 4 meV more in the first or 8 meV in the second, and that gain is counted. One that runs out of steps may have up to 50 meV left. The size correction (after Kumagai and Oba) uses a static permittivity taken as over 200. In our DFT code's perturbation theory with r²SCAN a polar vibration is imaginary, at 91i cm⁻¹, so the crystal has no static permittivity of its own, and that vibration is taken as real and very soft.", "Only the nearest neighbours are listed, so longer bonds may be left out.", "A shallow level's depth isn't the hybrid's own, since the model takes its mass and permittivity from the study in r²SCAN. In such a compound of Ti, HSE06's gap may be too wide as well as too narrow, and the levels' depths err with it.", "The remaining notes are on the crystal's structure and ground state.", "The gap in r²SCAN is typically 20 to 30% too narrow, by our tests."], "caution": "Some of these results are doubtful; see the notes after them.", "values": {"host_band_gap_eV": 3.38, "stable_charges": [1, 0], "transition_levels": [{"charges": "+1/0", "above_valence_band_eV": 3.38, "below_conduction_band_eV": 0.0, "kind": "shallow donor"}]}, "structure": {"cell": {"a": 5.522, "b": 7.805, "c": 5.53}, "sites": [["Sr", "4e", 0, 0.25, 0.5003], ["Ti", "4a", 0, 0, 0], ["O", "4e", 0, 0.25, 0.0228], ["O", "8g", 0.25, 0.5115, 0.25]], "relaxed_in": "r²SCAN", "starting_structure": "a calculated one from the Open Quantum Materials Database"}, "ground_state": {"method": "r²SCAN", "program": "our DFT code", "energy_above_hull_meV_per_atom": 0, "magnetic_order": "none"}, "notes_on_the_results": {"notes": ["By its imaginary polar vibration the perfect crystal would distort at 0 K, and these numbers are for the undistorted form.", "VASP then ran HSE06 on two of the defect's structures and on the perfect cell, with the atoms held. Those are the states that were stable in r²SCAN or might become so, and the hybrid hasn't tested any other charge. The valence-band top is the perfect cell's highest level, moved by r²SCAN's step from its k-point to the true top, and the gap of 3.4 eV is HSE06's by our DFT code.", "As the Fermi level rises through the gap, the defect's charge goes from +1 to 0. (+1/0) is shallow: no deeper state of its electron was found, and a hydrogen-like model with a calculated band mass of 0.85 free-electron masses binds it by under 0.01 eV. No negative state was found to be stable in the gap.", "Counting from the valence-band top, the study from r²SCAN's energies, in the same gap, has (+1/0) shallow, under 0.01 eV from the conduction-band bottom by a hydrogen-like model.", "At a charge of +1, it has 12 O at 2.48 to 2.92 Å, where Sr had 12 O at 2.64 to 2.89 Å.", "In HSE06 some of the charge is in a band at a charge of 0, so that state is left out.", "The 4f electrons of Nd are held in the core, so any band edge, level or trapping that they would bring is left out. At a charge of −1 the extra electrons spread widely from each of the search's usual starting structures that settled in PBEsol, whose conduction band lies too low. So four distorted starting structures were relaxed again at a k-point where that band lies 0.10 eV higher. None gave a settled structure with those electrons localised in the gap. A DX centre isn't ruled out.", "These further numbers aren't settled. A state at a charge of 0 isn't counted, since some of the charge is in a band. If it is counted, then by HSE06's own states, at +1 and 0, (+1/0) lies 0.15 eV inside the conduction band. The energy of so spread an electron depends on the cell. At its one k-point, the perfect crystal's lowest empty level lies 0.35 eV above the conduction-band bottom, and the electron gains up to 0.18 eV by exchange with itself.", "The remaining notes are on the crystal's structure and ground state.", "The crystal's relaxation began in space group Pnma with 20 atoms in the primitive cell, and ended within 0.03 Å of the higher symmetry of space group Imma."]}, "run_times": {"this_property": ["Our DFT code, r²SCAN single point, 2 runs (10 atoms): 5 s (4×4×4 k-mesh) and 11 s (300 k-points) on 4 vCPUs (Intel Xeon).", "Our DFT code, HSE06 single point with band energies (10 atoms, 4×4×4 k-mesh, bands at 4 k-points): 26 s on 16 vCPUs (Intel Xeon).", "Our DFT code, r²SCAN single point with band energies (10 atoms, 6×6×6 k-mesh, bands at 4 k-points): 8 s on 4 vCPUs (Intel Xeon).", "Our DFT code, r²SCAN DFPT Γ-point phonons, permittivity and Born charges with their ground state (10 atoms, 5×5×5 k-mesh, further k-points of its own for the field's response): 18 s on 16 vCPUs (AMD EPYC).", "pydefect, finite-size charge corrections, 11 runs: 2 to 3 s each on 4 vCPUs, summing to 24 s.", "Its runs, timed or not, include those on the perfect crystal, and the semilocal search for the defect's structures."]}}